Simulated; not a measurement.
{"series": "Binding of C₃H₄N₂, to give Ru(II) with n × pyrazole, at a net charge of +2", "what_changes": "the number of ligands, n", "about": "These values are gathered from the members' own records, and the series may have further members that aren't given here. A pair of members is compared in the methods that have both. The methods disagree on it if two put it in opposite orders, each by more than any stated margin, and it's otherwise too close to tell if one is within that margin. Signs are counted likewise. A percentage is null where the mean size is within the margin. Agreement between methods doesn't show that they're right.", "quantities": [{"quantity": "log₁₀ K of binding, with 12 outer waters", "methods_and_checks": ["Single points in def2-TZVPD and SMD water, with any CCSD(T) in a local approximation (DLPNO) and near its basis limit, on B3LYP-D4's structures and vibrations of the lowest forms that a learned potential proposed, at 25 °C. Any CCSD(T) has ωB97M-V's outer waters. All methods share their arrangements, which scatter by about 6 kJ/mol a solute, so small differences between members may be chance. Against 553 binding constants that were measured, or follow from measured constants, ωB97M-V's values with 12 outer waters were 2.5 powers of ten off on average (50% of their mean size), with a mean error of +1.8. The other methods' average misses were: PBE0-D3(BJ) 3.3, r²SCAN-D4 2.9, CCSD(T) 2.5 (on 131). Between like-charged cases that differ only in the ion or the ligand, the 2741 changes were off by 67% of their measured mean size, and 92% of the 1754 of a power of ten or more had the right sign. Within one oxidation state, the 2708 changes were off by 67% of their measured mean size, and 92% of the 1736 of a power of ten or more had the right sign. The check of ωB97M-V, whose marks were 2 powers of ten, 50% and 85%, was missed."], "members": [{"member": "n = 1", "note": "[Ru(H₂O)₆]²⁺ + C₃H₄N₂ ⇌ [Ru(C₃H₄N₂)(H₂O)₅]²⁺ + H₂O. Its record lists a doubt.", "ωB97M-V": 8.9, "PBE0-D3(BJ)": 9.9, "r²SCAN-D4": 11.5, "CCSD(T)": 9.7}, {"member": "n = 2", "note": "[Ru(C₃H₄N₂)(H₂O)₅]²⁺ + C₃H₄N₂ ⇌ [Ru(C₃H₄N₂)₂(H₂O)₄]²⁺ + H₂O.", "ωB97M-V": 8.0, "PBE0-D3(BJ)": 8.1, "r²SCAN-D4": 10.0}], "agreement": {"margin": 0.5, "all methods": {"on_each_member's_sign": {"agree": 2, "disagree": 0}, "on_each_pair's_order": {"agree": 1, "disagree": 0}}, "PBE0-D3(BJ) against ωB97M-V": {"on_each_member's_sign": {"agree": 2, "disagree": 0}, "on_each_pair's_order": {"agree": 1, "disagree": 0}, "mean_difference": 0.55, "mean_absolute_difference_as_percent_of_the_mean_size": 6.5, "mean_absolute_difference_in_changes_between_members_as_percent_of_their_mean_size": 100.0}, "r²SCAN-D4 against ωB97M-V": {"on_each_member's_sign": {"agree": 2, "disagree": 0}, "on_each_pair's_order": {"agree": 1, "disagree": 0}, "mean_difference": 2.3, "mean_absolute_difference_as_percent_of_the_mean_size": 27.2, "mean_absolute_difference_in_changes_between_members_as_percent_of_their_mean_size": 66.7}}}, {"quantity": "log₁₀ K of binding, with no outer waters", "methods_and_checks": ["Single points in def2-TZVPD and SMD water, with any CCSD(T) in a local approximation (DLPNO) and near its basis limit, on B3LYP-D4's structures and vibrations of the lowest forms that a learned potential proposed, at 25 °C. Each species' form was chosen by ωB97M-V, allowing for outer waters, and so needn't be its lowest without them, or in another method. Against 553 binding constants that were measured, or follow from measured constants, ωB97M-V's values with no outer waters were 9.3 powers of ten off on average (185% of their mean size), with a mean error of +9.3. The other methods' average misses were: PBE0-D3(BJ) 10.0, r²SCAN-D4 10.1, LC-ωPBE-D3(BJ) 10.4, CCSD(T) 9.1 (on 188). Between like-charged cases that differ only in the ion or the ligand, the 2741 changes were off by 121% of their measured mean size, and 93% of the 1754 of a power of ten or more had the right sign. Within one oxidation state, the 2708 changes were off by 120% of their measured mean size, and 93% of the 1736 of a power of ten or more had the right sign. The check of ωB97M-V, whose marks were 2 powers of ten, 50% and 85%, was missed."], "members": [{"member": "n = 1", "note": "[Ru(H₂O)₆]²⁺ + C₃H₄N₂ ⇌ [Ru(C₃H₄N₂)(H₂O)₅]²⁺ + H₂O. Its record lists a doubt.", "ωB97M-V": 8.0, "PBE0-D3(BJ)": 10.4, "r²SCAN-D4": 11.0, "LC-ωPBE-D3(BJ)": 9.7, "CCSD(T)": 8.9}, {"member": "n = 2", "note": "[Ru(C₃H₄N₂)(H₂O)₅]²⁺ + C₃H₄N₂ ⇌ [Ru(C₃H₄N₂)₂(H₂O)₄]²⁺ + H₂O.", "ωB97M-V": 8.2, "PBE0-D3(BJ)": 9.4, "r²SCAN-D4": 10.9, "LC-ωPBE-D3(BJ)": 8.7}], "agreement": {"margin": 0.5, "all methods": {"on_each_member's_sign": {"agree": 2, "disagree": 0}, "on_each_pair's_order": {"agree": 0, "disagree": 0, "too_close_to_tell": 1}}, "PBE0-D3(BJ) against ωB97M-V": {"on_each_member's_sign": {"agree": 2, "disagree": 0}, "on_each_pair's_order": {"agree": 0, "disagree": 0, "too_close_to_tell": 1}, "mean_difference": 1.8, "mean_absolute_difference_as_percent_of_the_mean_size": 22.2, "mean_absolute_difference_in_changes_between_members_as_percent_of_their_mean_size": null}, "r²SCAN-D4 against ωB97M-V": {"on_each_member's_sign": {"agree": 2, "disagree": 0}, "on_each_pair's_order": {"agree": 0, "disagree": 0, "too_close_to_tell": 1}, "mean_difference": 2.85, "mean_absolute_difference_as_percent_of_the_mean_size": 35.2, "mean_absolute_difference_in_changes_between_members_as_percent_of_their_mean_size": null}, "LC-ωPBE-D3(BJ) against ωB97M-V": {"on_each_member's_sign": {"agree": 2, "disagree": 0}, "on_each_pair's_order": {"agree": 0, "disagree": 0, "too_close_to_tell": 1}, "mean_difference": 1.1, "mean_absolute_difference_as_percent_of_the_mean_size": 13.6, "mean_absolute_difference_in_changes_between_members_as_percent_of_their_mean_size": null}}}, {"quantity": "the product's shortest bond from the centre to that ligand, in Å", "methods_and_checks": ["B3LYP-D4 in C-PCM water, with no outer waters. Each species' form was chosen by ωB97M-V, allowing for outer waters, and so needn't be its lowest without them, or in another method."], "members": [{"member": "n = 1", "note": "In [Ru(C₃H₄N₂)(H₂O)₅]²⁺.", "B3LYP-D4": 2.029}, {"member": "n = 2", "note": "In [Ru(C₃H₄N₂)₂(H₂O)₄]²⁺.", "B3LYP-D4": 2.025}]}]}